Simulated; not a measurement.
{"formula": "V4Mn3Ru", "space_group": "Pmmm", "property": "magnetic ground state among collinear orders", "method": {"name": "r²SCAN", "program": "dft", "known_error": "On metals of V to Ni other than oxides and halides in our tests, it told rightly whether a magnet has a net moment or is an antiferromagnet in 82 of 96, made strong magnets' net moments 14% too large on average, and gave moments to 13 of 22 that have no magnetic order. Its competing phases and elements may have used any of our builds. Put on one zero, their energies agreed within 0.13 meV per atom in nine of ten, but about one magnetic run in fifty ended in another state."}, "notes": ["The moments are spins alone, and a site's is that within a sphere whose radius is about 0.4 of its atom's shortest bond.", "A label such as V1 counts that element's sites, in the structure's order.", "The polarisation is averaged over about 0.1 eV.", "Moments that are too large can reverse the polarisation's sign, as they do in iron.", "In our tests r²SCAN made most magnetic metals' net moments too large, a few by over half. A weak moment can be several times too large, and even a large one may not be real.", "r²SCAN's large moments on V made several metals' volumes over 5% too large in our tests."], "caution": "Some of these results are doubtful; see the notes after them.", "structure": {"cell": {"a": 2.998, "b": 4.225, "c": 8.477}, "sites": [["V", "1a", 0, 0, 0], ["V", "1c", 0, 0, 0.5], ["V", "2r", 0, 0.5, 0.2496], ["Mn", "1f", 0.5, 0.5, 0], ["Mn", "2s", 0.5, 0, 0.2483], ["Ru", "1h", 0.5, 0.5, 0.5]], "relaxed_in": "r²SCAN", "starting_structure": "a calculated one from the Alexandria database"}, "values": {"magnetic_order": "ferrimagnetic", "kind_of_order_is_decided_in_this_method": true, "net_moment_μB_per_formula_unit": 0.42, "magnetisation_T": 0.045, "site_moments_μB": {"V1": -2.01, "V2": -1.6, "V3": -1.83, "Mn1": 2.79, "Mn2": 2.84, "Ru": 0.64}, "spin_polarisation_at_fermi_level_percent": 19, "list_of_orders": [{"order": "the ground state's order (spins opposed in all of the Mn2–V1 pairs at 2.58 Å and all of the Mn1–V1 pairs at 2.59 Å)", "energy_meV_per_magnetic_atom": 0}, {"order": "spins opposed in all of the Mn2–V1 pairs at 2.58 Å and half of the Mn1–V1 pairs at 2.59 Å (0.9 to 1.4 μB on V)", "energy_meV_per_magnetic_atom": 198}, {"order": "no moments", "energy_meV_per_magnetic_atom": 209}]}, "ground_state": {"method": "r²SCAN", "program": "dft", "energy_above_hull_meV_per_atom": 8}, "notes_on_the_results": {"notes": ["By their coarse meshes of k-points, the list's energies can be several meV off.", "Spins are opposed in all of the Mn2–V1 pairs at 2.58 Å and in all of the Mn1–V1 pairs at 2.59 Å.", "This is the lowest state found from 58 collinear starts. The list's distances and energies, per V or Mn atom, are from rougher runs with fewer k-points, on the structure relaxed from parallel spins. Some spins of a parallel start turned over by themselves, so there is no relaxed parallel state to compare with."]}}